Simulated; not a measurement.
{"series": "The hop of an interstitial Al in crystals with a gap, at the charge +1", "what_changes": "the host", "about": "These values are gathered from the members' own records, and the series may have further members that aren't given here. A pair of members is compared in the methods that have both. The methods disagree on it if two put it in opposite orders, each by more than any stated margin, and it's otherwise too close to tell if one is within that margin. Signs are counted likewise. A percentage is null where the mean size is within the margin. Agreement between methods doesn't show that they're right.", "quantities": [{"quantity": "the migration volume, in Å³", "methods_and_checks": ["Plane-wave PAW DFT, from supercells' stresses, with each method on its own lattice. This kind missed its check against measurements. The main methods missed five measured migration volumes, all small, by 93% of their mean size on average. Only one was in a host with a gap, germanium, where r²SCAN has the right sign but over twice the size. No saddle's anisotropy was checked. A migration volume can depend on the supercell's size, mostly in oxides and Ge. In r²SCAN a larger supercell changed 13 of 77 migration volumes by over 10% and 0.5 Å³, with a median of 19% among those. Ten of them were among the 32 in oxides, and two among the five in Ge."], "members": [{"member": "4H-SiC", "note": "In its lowest form the added Al has taken a site of Si, and the atom between the sites is the Si that it ousted.", "r²SCAN": 0.9, "HSE06": 0.8, "PBEsol": 0.8}, {"member": "SiGe ordered as zinc blende", "note": "By the search, a change of spin on the way could lower the barrier.", "r²SCAN": 0.8, "PBEsol": -0.1}, {"member": "bixbyite Y2O3"}, {"member": "diamond"}, {"member": "fluorite-type CaF2", "note": "The atom that moves most is F.", "HSE06": 3.3}, {"member": "germanium"}, {"member": "orthorhombic Si2N2O", "note": "In its lowest form the added Al has taken a site of Si, and the atom between the sites is the Si that it ousted."}, {"member": "polar orthorhombic HfO2", "note": "The stress and the energies under pressure disagree on this volume."}, {"member": "quartz-type GeO2", "note": "The atom that moves most is O."}, {"member": "rock-salt MgO", "note": "The atom that moves most is Mg."}, {"member": "silicon", "PBEsol": 0.9}, {"member": "wurtzite GaN", "note": "In its lowest form the added Al has taken a site of Ga, and the lattice nearby has made room for the Ga that it ousted.", "r²SCAN": 0.5, "HSE06": 0.5, "PBEsol": 0.5}, {"member": "zinc-blende BN", "note": "The atom that moves most is B. In its lowest form the added Al has taken a site of B, and the lattice nearby has made room for the B that it ousted.", "r²SCAN": -4.3, "HSE06": -4.3, "PBEsol": -4.4}, {"member": "zinc-blende CdTe", "note": "In its lowest form the added Al has taken a site of Cd, and the atom between the sites is the Cd that it ousted.", "r²SCAN": 16.8, "PBEsol": 13.8, "DD-r²SCAN": 17.1}, {"member": "zinc-blende GaAs", "note": "In its lowest form the added Al has taken a site of Ga, and the atom between the sites is the Ga that it ousted.", "r²SCAN": 5.0, "HSE06": 4.4, "PBEsol": 5.2}, {"member": "zinc-blende GaP", "note": "In its lowest form the added Al has taken a site of Ga, and the atom between the sites is the Ga that it ousted.", "r²SCAN": 2.7, "HSE06": 2.1}, {"member": "zinc-blende GaSb", "note": "The atom that moves most is Ga. In its lowest form the added Al has taken a site of Ga, and the atom between the sites is the Ga that it ousted.", "HSE06": 2.4, "DD-r²SCAN": 2.8}, {"member": "zinc-blende InP", "r²SCAN": -5.0, "HSE06": -4.9, "PBEsol": -5.8}, {"member": "zinc-blende ZnS", "note": "In its lowest form the added Al has taken a site of Zn, and the atom between the sites is the Zn that it ousted.", "r²SCAN": 5.7, "PBEsol": 4.4}, {"member": "zinc-blende ZnSe", "note": "In its lowest form the added Al has taken a site of Zn, and the atom between the sites is the Zn that it ousted.", "r²SCAN": 9.4, "HSE06": 9.7, "PBEsol": 7.0}, {"member": "zinc-blende ZnTe", "note": "In its lowest form the added Al has taken a site of Zn, and the atom between the sites is the Zn that it ousted.", "r²SCAN": 12.2, "HSE06": 12.9, "PBEsol": 9.9}, {"member": "zircon-type HfSiO4", "note": "The atom that moves most is O."}]}]}